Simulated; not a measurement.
{"formula": "ZrCrP", "space_group": "P4/nmm", "property": "Bader charges", "method": {"name": "r²SCAN, with Bader's analysis of the density", "program": "our DFT code", "known_error": "In our tests on over 100 crystals, our DFT code's and VASP's mean charges of an element differed by 0.01 e in the median, and by about 0.3 e at most, in perchlorates, where our DFT code's match a calculation with all the electrons."}, "notes": ["A Bader charge is not an oxidation state: in a salt it's usually smaller, and in an alloy it also counts how the atoms share the space.", "Our own script averages the atoms' charges, and gives any maximum of the density on a bond between two like atoms of a non-metal or metalloid to those atoms.", "Electrons between the atoms, as in an electride, count as an atom's unless the density has a maximum there.", "The remaining notes are on the crystal's structure and ground state.", "r²SCAN puts the magnetic metals Cr, Fe and Co too low in energy beside many of their compounds, so one that has been made can seem unstable, most of all where that element is among its competing phases.", "r²SCAN can give a metal moments that are too large, or that the real one lacks, and can choose the wrong order.", "r²SCAN's large moments on Cr made several metals' volumes over 5% too large in our tests."], "caution": "The crystal's structure or ground state is in some doubt; see the notes after the results.", "values": {"mean_charges_e": {"Zr": 1.37, "Cr": 0.49, "P": -1.86}, "mean_basin_volumes_Å3": {"Zr": 14.8, "Cr": 11.5, "P": 20.1}}, "structure": {"origin_choice": 2, "cell": {"a": 3.669, "c": 6.879}, "sites": [["Zr", "2c", 0.25, 0.25, 0.3503], ["Cr", "2a", 0.75, 0.25, 0], ["P", "2c", 0.25, 0.25, 0.7556]], "relaxed_in": "r²SCAN", "starting_structure": "a calculated one from the Alexandria database"}, "ground_state": {"method": "r²SCAN", "program": "our DFT code", "energy_above_hull_meV_per_atom": 33, "magnetic_order": "antiferromagnetic"}, "notes_on_the_results": {"notes": ["The remaining notes are on the crystal's structure and ground state.", "The crystal's relaxation began in space group C2/m with 6 atoms in the primitive cell, and ended within 0.03 Å of the higher symmetry of space group P4/nmm.", "Another structure of this formula, one from the Materials Project in space group Pnma, lies 12 meV per atom below the crystal."]}, "run_times": {"this_property": ["Our DFT code, r²SCAN single point with Bader charges (6 atoms, 968 k-points, spin-polarised): 54 s on 4 vCPUs (AMD EPYC)."]}}